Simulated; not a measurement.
{"formula": "BiOI", "space_group": "P4/nmm", "property": "an insulator's quasiparticle gap, as photoemission measures it", "method": {"name": "a repeat of G₀W₀, starting from the crystal as relaxed in r²SCAN+rVV10", "program": "VASP 6.6.1", "settings": {"start": "r²SCAN"}, "as_run": ["G₀W₀ was repeated only on a coarser k-mesh and with the smaller bases, with no estimate of the repeat's own error. The corrections for finer meshes and for the largest basis are our DFT code's in both results, and are unchecked."], "by_quantity": ["band gap, least direct gap: G₀W₀ from r²SCAN"], "the_first_calculation_in_general": "One step of many-body perturbation theory corrects a starting functional's band edges for screened exchange and correlation. Excitons, phonons and spin–orbit coupling, which usually lower absorption edges, are left out. Started from r²SCAN it averaged 0.1 eV above 24 simple solids' measured gaps, and started from HSE06 0.3, scattering by 0.2. From r²SCAN, shallow filled d levels left gaps too narrow, by 1.4 eV in CuCl and 0.5 in ZnO, probably partly because our basis is incomplete. Our DFT code calculates the quasiparticle levels. Our own scripts extrapolate them in plane waves and k-points, interpolate the corrections onto the crystal's denser bands, and for heavy atoms may estimate spin–orbit coupling from its effect in r²SCAN."}, "caution": "Some of these results are doubtful; see the notes after them.", "values": {"band_gap_by_G₀W₀_from_r²SCAN_in_eV": 2.79, "least_direct_gap_by_G₀W₀_from_r²SCAN_in_eV": 3.06, "excess_of_the_least_direct_gap_over_the_band_gap_by_G₀W₀_from_r²SCAN_in_eV": 0.27}, "structure": {"origin_choice": 2, "cell": {"a": 3.99, "c": 9.239}, "sites": [["Bi", "2c", 0.25, 0.25, 0.1319], ["O", "2a", 0.75, 0.25, 0], ["I", "2c", 0.25, 0.25, 0.6689]], "relaxed_in": "r²SCAN+rVV10", "starting_structure": "a measured one from the Crystallography Open Database"}, "notes_on_the_results": {"notes": ["VASP repeated G₀W₀ from r²SCAN on the ground state's structure, with its own PAW files, on 16 k-points. A band edge lies off that mesh, so the two codes are taken to differ there as they do on it. VASP also repeated the runs that extrapolate the basis, up to a cutoff of 165 eV in the screening, on a coarse mesh. The corrections for finer meshes and higher cutoffs are our DFT code's.", "Band gap by G₀W₀: 2.79 eV with VASP's runs in place of those of our DFT code, against 2.77 from our DFT code alone. The least direct gap is 3.06 eV, against 3.04.", "G₀W₀ was repeated only on a coarser k-mesh and with the smaller bases, with no estimate of the repeat's own error. The corrections for finer meshes and for the largest basis are our DFT code's in both results, and are unchecked."]}, "run_times": {"this_calculation": ["VASP, G₀W₀@r²SCAN quasiparticle energies with their ground state, 4 runs (6 atoms): from 92 s (4 k-points, 384 bands, 100 eV screening cutoff) to 4.6 min (16 k-points, 384 bands, 100 eV screening cutoff) on 16 vCPUs, summing to 12 min."]}}